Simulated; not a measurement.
{"formula": "Y3CoBi", "space_group": "P2_1/m", "property": "orbital make-up of the electronic states", "method": {"name": "r²SCAN+rVV10, with Löwdin's projections of the states", "program": "our DFT code", "known_error": "In our tests on 61 crystals, our DFT code and VASP agreed within 0.05 eV on a centre and 1 point on a share nine times in ten, but another choice of orbitals often changes a share by 10 to 60% of itself, and typically moves a centre by 0.1 eV, or by 0.3 for an early metal's d and 0.7 for a metal's p."}, "notes": ["Our DFT code projects the states on free atoms' orbitals, made orthogonal by Löwdin's method, and our own script averages over energy, so counts and shares are approximate.", "A shell's centre is the mean energy of the middle 80% of its filled states, over all its element's atoms, and its marks are the means around their 10% and 90% points. Its count includes its share of the bonds, so a formally empty shell has one too.", "Energies are from the Fermi level, and states are counted down to −12 eV, or −17 for Y 4d, Bi 6s and Bi 6p. A shell may have gaps between its marks, so its centre is a mean and needn't be a level. Weight in a distant band can pull a mark far out, and the centre too.", "Densities of states are of both spins, and are converged to about 5%, except beside narrow peaks and in dips. Those at the Fermi level are averaged over about 0.1 eV, so beside a steep edge they take in its tail.", "The rest of the states lies in shells that aren't named, such as most elements' outer s, or in no orbital, as between the atoms. Most metals' empty p shells aren't projected on, so their neighbours' counts and shares take in part of that weight.", "The d shell of Y is wide enough to take in part of the neighbours' states, so its weight in the filled states and at the Fermi level can be too high.", "These states are calculated without spin–orbit coupling, which would split Bi 6p.", "The remaining notes are on the crystal's structure and ground state.", "r²SCAN puts the magnetic metals Cr, Fe and Co too low in energy beside many of their compounds, so one that has been made can seem unstable, most of all where that element is among its competing phases.", "r²SCAN+rVV10 can give a metal moments that are too large, or that the real one lacks, and can choose the wrong order."], "structure": {"cell": {"a": 8.201, "b": 4.227, "c": 8.342, "beta": 116.55}, "sites": [["Y", "2e", 0.0495, 0.25, 0.2182], ["Y", "2e", 0.3175, 0.25, 0.8961], ["Y", "2e", 0.6636, 0.25, 0.4214], ["Co", "2e", 0.0436, 0.25, 0.5534], ["Bi", "2e", 0.6676, 0.25, 0.8099]], "relaxed_in": "r²SCAN+rVV10", "starting_structure": "a calculated one from the Alexandria database"}, "values": {"filled_shells": {"Y 4d": {"electrons_per_atom": 2.1, "centre_eV": -1.8, "lower_mark_eV": -4.6, "upper_mark_eV": -0.4}, "Co 3d": {"electrons_per_atom": 7.8, "centre_eV": -2.09, "lower_mark_eV": -3.5, "upper_mark_eV": -0.9}, "Bi 6s": {"electrons_per_atom": 1.6, "centre_eV": -11.46, "lower_mark_eV": -11.7, "upper_mark_eV": -10.3}, "Bi 6p": {"electrons_per_atom": 3.8, "centre_eV": -3.08, "lower_mark_eV": -4.3, "upper_mark_eV": -1.5}}, "states_at_the_fermi_level_per_eV_per_atom": 0.72, "mean_states_per_eV_per_atom_in_ranges_from_the_fermi_level": {"−1.5 to 0 eV": 0.86, "−0.3 to 0 eV": 0.51, "0 to 0.3 eV": 1.02, "0 to 1.5 eV": 0.96}, "shares_at_the_fermi_level_percent": {"Y 4d": 73, "Co 3d": 13, "Bi 6p": 3, "the rest": 11}, "states_at_the_fermi_level_per_eV_per_atom_of_its_element": {"Y 4d": 0.87, "Co 3d": 0.46, "Bi 6s": 0.017, "Bi 6p": 0.1}}, "ground_state": {"method": "r²SCAN+rVV10", "program": "our DFT code", "energy_above_hull_meV_per_atom": 37, "magnetic_order": "ferromagnetic"}, "notes_on_the_results": {"notes": ["Within 1.5 eV of the Fermi level the density of states, per eV and atom and averaged over about 0.1 eV, is highest (1.38) at −1.05 eV. Within 1.5 eV of the Fermi level it is lowest (0.42) at −0.35 eV."]}, "run_times": {"this_property": ["Our DFT code, r²SCAN+rVV10 single point with density of states (10 atoms, 225 k-points, 1,296-point k-mesh for the density of states, spin-polarised): 6.7 min on 16 vCPUs (AMD EPYC)."]}}